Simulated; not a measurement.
{"material": "amorphous SiO₂/largely crystalline HfO₂ with an oxide layer of 50% Mg and 50% W", "family": "dipole layers between amorphous silica and largely crystalline hafnia", "design": {"dopant": "Mg", "codopant": "W", "share": 50}, "added_cations_1e14_per_cm2": {"Mg": 3.63, "W": 3.63}, "method": "Learned potentials made this structure. NEP89 quenched the two films, and PET-MAD relaxed them, and then, with every mass set to 25 u, melted the middle of the stack at 5000 K, held it at 3200 K for 4.5 ps, cooled it to 1400 K in 9 ps and then to 100 K, and relaxed it. r²SCAN at 500 eV (PAW, Γ point, dipole correction) then relaxed it for up to 12 steps, towards 0.12 eV/Å. Atoms tagged 0 stayed where the potentials put them, and those tagged 2 moved as one body. The undoped stacks' and crystalline oxides' values were calculated beforehand in the DFT code, with the same PAW files. A threshold shift is the vacuum step of a blank, which is the same stack with a layer of HfO₂, less this stack's.", "check_against_measurements": "This method missed its check: for six elements, differences between mean shifts were 0.32 V off, where 0.25 was allowed and predicting no change gives 0.44. That supports a large change's direction, and not its size. The other quantities are unchecked. No measured shift was compared for W.", "limits": "There is no silicon channel, gate metal or fixed charge, and the layer was put at the interface by hand. The potentials have no explicit long-range electrostatics. PET-MAD's energies favour large dipoles more than r²SCAN's do, so it probably exaggerates differences between layers. The slab's free faces can set its gap. The melt's height is fixed by an assumed volume for each oxide, which the added thickness mostly repeats.", "note": "This is one small glass. Its step scatters from glass to glass by 0.6 to 1.2 V, depending on the layer, so only the mean of many is a prediction. A state's shares are as the DFT code divides it among the atoms, and another division would give other shares.", "zero_of_the_shifts": "The blank only adds HfO₂ to HfO₂, which should shift nothing, yet its vacuum step lies 0.26 ± 0.05 V from that of the stack with no layer, for an unknown cause. So the zero of these shifts is unsure by about that much, and those from the blank were mostly more negative than the measured ones. This layer's mean shift is negative from the blank and positive from the stack with no layer, so the calculation doesn't show which way it moves a threshold.", "threshold_shift_of_all_cells_V": {"mean": -0.218, "standard_error": 0.084, "cells": 128, "mean_from_the_stack_with_no_layer": 0.047}, "r2SCAN": {"vacuum_step_hafnia_less_silica_eV": -0.778, "slab_gap_eV": 2.283, "highest_filled_state_shares": {"Si": 0.0, "O": 0.94, "Hf": 0.06, "W": 0.0, "Mg": 0.0}, "lowest_empty_state_shares": {"Si": 0.01, "O": 0.38, "Hf": 0.04, "W": 0.57, "Mg": 0.0}, "threshold_shift_V": -0.766, "largest_force_left_eV_per_angstrom": 0.071, "dopants": {"Mg": {"effective_coordination_number": 3.64, "oxygen_bond_angstrom": 1.977, "share_of_its_oxygens_on_Si": 0.13, "share_of_its_oxygens_on_Hf": 0.6}, "W": {"effective_coordination_number": 4.34, "oxygen_bond_angstrom": 1.824, "share_of_its_oxygens_on_Si": 0.28, "share_of_its_oxygens_on_Hf": 0.44}}, "Si_O_Si_bridges": 44, "oxygens_on_one_Si": 8, "O_O_bonds": 0}, "structure_from_the_learned_potentials": {"cell_angstrom": [10.5, 10.5, 29.0], "elements": "Si O Si Si Si O O O O Si O O Si O O O O O Si O O Si O O Si Si O Si O Si O O O O Si O O Si O Si O O O Si Si O Si Si Si O Si O O O Si O O O O O O O O Si O O O O O Si O O Hf O Hf O O O O O O Hf O O O Hf Hf O Hf O O Hf Hf Hf O O Hf O Hf O O Hf Hf Hf O Hf O O O Hf O O Hf Hf Hf O O O O O O Hf O O Hf O O O O O O O O O O Hf O O Hf Hf O O O O O O W Mg Mg O O O O O O Mg W O O O O O O W O W Mg O", "tags": "000010011100010000011100110110011101101110000110110000111001101111001000221212122212212122222111211121122122221122122121122111222221111112111111111111111111111111111111", "positions_angstrom": [[8.664, 9.329, 6.056], [10.185, 8.838, 5.995], [7.684, 6.596, 5.909], [7.259, 2.282, 8.335], [7.903, 8.812, 11.403], [2.057, 10.131, 5.977], [5.978, 1.662, 7.541], [2.719, 5.445, 11.052], [4.487, 7.309, 11.771], [2.785, 2.383, 8.901], [9.453, 3.037, 5.062], [3.985, 9.291, 7.452], [4.941, 5.082, 6.082], [10.306, 0.094, 9.331], [10.035, 4.465, 7.311], [1.264, 8.725, 8.04], [8.048, 9.364, 7.576], [1.68, 3.224, 8.108], [7.469, 8.053, 8.375], [3.84, 9.754, 12.424], [3.591, 7.287, 9.307], [0.164, 8.379, 14.79], [6.226, 5.941, 5.566], [8.746, 0.332, 5.445], [5.273, 4.344, 8.982], [3.959, 6.348, 10.588], [8.416, 2.32, 7.219], [9.196, 0.816, 10.288], [4.151, 3.209, 9.086], [5.539, 1.998, 5.995], [4.389, 0.881, 5.725], [0.402, 6.229, 12.058], [0.38, 8.322, 10.532], [7.897, 1.399, 9.516], [3.386, 0.126, 6.766], [2.253, 2.042, 10.39], [0.493, 4.947, 9.754], [2.026, 5.938, 5.929], [8.588, 10.258, 11.341], [4.933, 8.869, 11.635], [6.763, 3.705, 8.939], [6.88, 1.986, 5.072], [7.811, 8.13, 5.307], [4.512, 8.522, 8.753], [0.859, 4.606, 8.225], [9.916, 1.948, 11.161], [10.068, 2.926, 12.441], [1.22, 8.806, 6.419], [1.155, 5.094, 11.227], [5.203, 5.325, 10.279], [9.922, 4.499, 5.682], [8.8, 5.603, 5.287], [1.813, 5.718, 7.53], [5.887, 7.891, 8.234], [0.006, 7.773, 11.998], [2.006, 1.771, 16.163], [6.47, 8.955, 12.14], [4.932, 5.23, 7.685], [3.539, 5.602, 5.464], [2.245, 10.039, 10.342], [4.615, 1.49, 11.329], [0.9, 5.006, 5.166], [4.922, 9.374, 10.076], [0.975, 9.449, 9.51], [7.826, 8.127, 9.933], [8.906, 7.879, 12.251], [4.967, 3.49, 5.771], [1.839, 7.519, 5.676], [0.742, 8.476, 13.273], [8.409, 1.913, 5.648], [7.998, 6.759, 7.523], [3.024, 1.074, 8.01], [6.216, 5.238, 22.412], [7.328, 3.488, 22.122], [4.856, 6.97, 19.816], [10.049, 10.486, 21.924], [0.497, 3.478, 18.335], [7.659, 1.739, 23.936], [3.037, 9.346, 16.506], [4.85, 1.735, 23.888], [10.048, 3.481, 21.92], [3.552, 10.485, 23.511], [1.207, 7.739, 15.918], [2.08, 10.484, 22.119], [7.33, 10.49, 22.122], [9.954, 6.982, 19.904], [0.965, 1.735, 22.401], [6.101, 5.179, 20.271], [0.966, 8.735, 22.404], [2.408, 8.736, 23.934], [2.407, 1.738, 23.927], [8.804, 3.485, 23.509], [0.966, 5.234, 22.402], [9.465, 3.41, 19.735], [7.763, 1.624, 15.502], [8.87, 1.575, 20.094], [6.217, 8.739, 22.41], [0.67, 4.139, 15.242], [0.467, 5.857, 16.306], [0.662, 5.251, 20.348], [4.8, 10.488, 21.928], [4.828, 3.566, 19.821], [2.018, 4.952, 18.9], [8.804, 10.488, 23.511], [7.661, 5.236, 23.938], [9.784, 10.377, 19.731], [10.102, 1.736, 23.88], [4.851, 5.237, 23.887], [2.078, 6.985, 22.12], [6.214, 1.738, 22.411], [9.976, 9.684, 15.27], [8.058, 3.347, 18.34], [3.553, 6.984, 23.512], [3.55, 3.485, 23.511], [4.22, 0.301, 16.756], [10.047, 6.984, 21.92], [4.85, 8.735, 23.884], [0.721, 8.706, 20.159], [2.407, 5.235, 23.933], [2.514, 1.563, 13.205], [5.705, 1.84, 20.238], [8.806, 6.986, 23.512], [7.66, 8.742, 23.938], [8.681, 5.454, 19.644], [7.102, 8.886, 18.412], [3.549, 5.38, 20.045], [4.799, 6.986, 21.927], [10.102, 5.233, 23.877], [4.799, 3.486, 21.929], [2.079, 3.487, 22.116], [10.102, 8.731, 23.88], [3.378, 0.6, 18.572], [6.618, 5.418, 16.139], [7.394, 8.174, 16.212], [0.904, 1.535, 20.244], [7.187, 5.066, 18.207], [3.328, 7.899, 18.938], [7.328, 6.989, 22.127], [1.83, 8.628, 17.907], [1.673, 1.703, 18.477], [6.316, 7.021, 18.383], [0.693, 6.767, 18.218], [8.534, 10.261, 18.038], [3.034, 3.169, 18.889], [5.287, 4.347, 18.023], [8.95, 5.75, 16.859], [1.71, 2.737, 14.664], [7.158, 4.605, 12.892], [4.874, 0.107, 19.882], [7.251, 6.327, 13.813], [8.798, 3.818, 12.669], [8.624, 8.511, 19.778], [3.195, 3.716, 14.645], [9.711, 6.96, 14.851], [5.013, 2.408, 16.328], [4.116, 4.294, 16.438], [3.076, 0.835, 11.628], [5.289, 0.389, 14.742], [0.958, 3.783, 12.145], [2.406, 5.288, 16.951], [0.1, 2.118, 13.781], [5.698, 10.17, 17.813], [0.697, 10.394, 18.103], [6.115, 1.944, 14.967], [6.073, 3.165, 13.681], [7.817, 6.613, 15.477], [9.011, 0.351, 16.311], [5.865, 8.825, 20.184]]}, "structure_after_r2SCAN": {"cell_angstrom": [10.5, 10.5, 29.0], "elements": "Si O Si Si Si O O O O Si O O Si O O O O O Si O O Si O O Si Si O Si O Si O O O O Si O O Si O Si O O O Si Si O Si Si Si O Si O O O Si O O O O O O O O Si O O O O O Si O O Hf O Hf O O O O O O Hf O O O Hf Hf O Hf O O Hf Hf Hf O O Hf O Hf O O Hf Hf Hf O Hf O O O Hf O O Hf Hf Hf O O O O O O Hf O O Hf O O O O O O O O O O Hf O O Hf Hf O O O O O O W Mg Mg O O O O O O Mg W O O O O O O W O W Mg O", "tags": "000010011100010000011100110110011101101110000110110000111001101111001000221212122212212122222111211121122122221122122121122111222221111112111111111111111111111111111111", "positions_angstrom": [[8.664, 9.329, 6.056], [10.185, 8.838, 5.995], [7.684, 6.596, 5.909], [7.259, 2.282, 8.335], [7.866, 8.818, 11.393], [2.057, 10.131, 5.977], [5.978, 1.662, 7.541], [2.734, 5.392, 11.023], [4.468, 7.295, 11.762], [2.785, 2.382, 8.898], [9.453, 3.037, 5.062], [3.985, 9.291, 7.452], [4.941, 5.082, 6.082], [10.235, 0.032, 9.267], [10.035, 4.465, 7.311], [1.264, 8.725, 8.04], [8.048, 9.364, 7.576], [1.68, 3.224, 8.108], [7.469, 8.053, 8.375], [3.764, 9.716, 12.405], [3.602, 7.267, 9.296], [-0.15, 8.53, 14.602], [6.226, 5.941, 5.566], [8.746, 0.332, 5.445], [5.274, 4.338, 8.976], [3.959, 6.33, 10.58], [8.416, 2.32, 7.219], [9.159, 0.777, 10.234], [4.156, 3.203, 9.093], [5.539, 1.998, 5.995], [4.389, 0.881, 5.725], [0.47, 6.255, 12.074], [0.319, 8.248, 10.44], [7.836, 1.354, 9.501], [3.386, 0.126, 6.766], [2.231, 2.021, 10.364], [0.488, 4.946, 9.756], [2.026, 5.938, 5.929], [8.583, 10.253, 11.339], [4.889, 8.865, 11.635], [6.77, 3.711, 8.93], [6.88, 1.986, 5.072], [7.811, 8.13, 5.307], [4.512, 8.522, 8.753], [0.859, 4.606, 8.225], [9.927, 1.95, 10.997], [9.92, 2.95, 12.262], [1.22, 8.806, 6.419], [1.159, 5.096, 11.223], [5.224, 5.311, 10.29], [9.922, 4.499, 5.682], [8.8, 5.603, 5.287], [1.813, 5.718, 7.53], [5.887, 7.891, 8.234], [-0.041, 7.764, 11.928], [1.803, 1.994, 15.936], [6.431, 8.98, 12.12], [4.932, 5.23, 7.685], [3.539, 5.602, 5.464], [2.166, 10.016, 10.335], [4.554, 1.485, 11.385], [0.9, 5.006, 5.166], [4.874, 9.383, 10.076], [0.923, 9.421, 9.491], [7.795, 8.142, 9.924], [8.856, 7.819, 12.163], [4.967, 3.49, 5.771], [1.839, 7.519, 5.676], [0.61, 8.592, 13.158], [8.409, 1.913, 5.648], [7.998, 6.759, 7.523], [3.024, 1.074, 8.01], [5.817, 5.407, 22.11], [6.928, 3.657, 21.82], [4.487, 7.119, 19.509], [9.65, 10.654, 21.622], [0.117, 3.673, 18.0], [7.259, 1.908, 23.634], [2.618, 9.582, 16.219], [4.45, 1.904, 23.586], [9.649, 3.65, 21.618], [3.152, 10.654, 23.209], [0.84, 7.93, 15.781], [1.68, 10.653, 21.817], [6.93, 10.659, 21.82], [9.552, 7.144, 19.607], [0.565, 1.904, 22.099], [5.727, 5.342, 19.972], [0.567, 8.904, 22.102], [2.008, 8.905, 23.632], [2.008, 1.907, 23.625], [8.405, 3.654, 23.207], [0.567, 5.403, 22.1], [9.107, 3.578, 19.433], [7.497, 1.816, 15.319], [8.469, 1.751, 19.793], [5.818, 8.908, 22.108], [0.369, 4.267, 15.006], [0.124, 6.001, 16.078], [0.27, 5.398, 20.054], [4.401, 10.657, 21.626], [4.434, 3.721, 19.539], [1.661, 5.133, 18.631], [8.404, 10.656, 23.209], [7.261, 5.405, 23.636], [9.353, 10.556, 19.414], [9.702, 1.905, 23.578], [4.451, 5.406, 23.585], [1.679, 7.154, 21.818], [5.814, 1.907, 22.109], [9.569, 9.818, 14.957], [7.682, 3.501, 18.053], [3.153, 7.153, 23.21], [3.15, 3.654, 23.209], [3.806, 0.518, 16.461], [9.648, 7.153, 21.618], [4.451, 8.904, 23.582], [0.344, 8.897, 19.801], [2.008, 5.404, 23.631], [2.336, 1.55, 13.129], [5.305, 1.996, 19.936], [8.407, 7.154, 23.21], [7.261, 8.91, 23.636], [8.302, 5.616, 19.347], [6.688, 9.046, 18.072], [3.174, 5.542, 19.793], [4.4, 7.154, 21.625], [9.703, 5.402, 23.575], [4.4, 3.654, 21.626], [1.68, 3.656, 21.814], [9.703, 8.899, 23.578], [2.94, 0.724, 18.31], [6.239, 5.55, 15.85], [7.044, 8.27, 15.879], [0.484, 1.742, 19.943], [6.798, 5.209, 17.934], [2.955, 8.014, 18.598], [6.929, 7.158, 21.825], [1.451, 8.841, 17.669], [1.278, 1.892, 18.19], [5.936, 7.171, 18.068], [0.316, 6.895, 17.965], [8.096, 10.439, 17.738], [2.638, 3.325, 18.666], [4.883, 4.533, 17.753], [8.587, 5.841, 16.562], [1.451, 2.927, 14.415], [6.98, 4.626, 12.539], [4.483, 0.257, 19.576], [7.036, 6.334, 13.508], [8.664, 3.884, 12.297], [8.234, 8.661, 19.446], [2.912, 3.928, 14.326], [9.433, 7.089, 14.632], [4.713, 2.63, 16.046], [3.814, 4.536, 16.115], [3.011, 0.809, 11.624], [5.036, 0.534, 14.556], [0.886, 3.779, 12.137], [2.076, 5.456, 16.68], [-0.158, 2.158, 13.634], [5.259, 10.315, 17.525], [0.227, 10.64, 17.744], [5.857, 2.101, 14.747], [5.87, 3.256, 13.394], [7.491, 6.694, 15.192], [8.796, 0.56, 16.092], [5.479, 8.977, 19.876]]}, "run_times": ["melt and quench of 2 cells with the learned potential PET-MAD, 64 runs (168 atoms): 2,163 to 6,279 s each on 4 vCPUs (AMD EPYC, Intel Xeon).", "r²SCAN relaxation, 128 runs (168 atoms): 108 to 1,215 s each on 16 vCPUs (AMD EPYC, Intel Xeon).", "HSE06 single point, 4 runs (168 atoms): 489 to 774 s each on 16 vCPUs (AMD EPYC)."]}